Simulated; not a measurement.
{"formula": "AlW2MoO8", "space_group": "P2/c", "property": "effective masses", "method": {"name": "r²SCAN+U without spin–orbit coupling or phonons, as the bare bands' conductivity masses, averaged over each edge's carriers at 300 K", "program": "The DFT code and BoltzTraP2 26.3.1"}, "notes": ["A carrier's mass is the harmonic mean over directions.", "The distance to the next band is the least at one k-point, among the states within 0.1 eV of the edge.", "Spin–orbit coupling on its heavy atoms can change the masses markedly.", "The moments are held in their order, which a real crystal may have lost at 300 K. Another order, even of nearly the same energy, can halve or double a heavy mass.", "These masses can depend strongly on the U, and with the same U two codes differed by a quarter in one of our tests. Real carriers in such a crystal may hop as small polarons, which are left out.", "The remaining notes are on the crystal's structure and ground state.", "The gap in r²SCAN+U may be too narrow, but a U on Mo or W can also open a gap in a crystal that is really a metal.", "The magnetic orders were compared without spin–orbit coupling, which is strong on W, and can change which is lowest.", "r²SCAN+U can choose the wrong magnetic order, or give one to a crystal that really has none."], "caution": "Some of these results are doubtful; see the notes after them.", "values": {"electron_mass_mₑ": 4.5, "electron_masses_by_direction_mₑ": {"at 12° from a": 2.4, "at 12° from the normal to the ab plane": 6.2, "along b": 12}, "electron_density_of_states_mass_mₑ": 4.1, "effective_density_of_conduction_states_at_300_K_per_cm3": 2.1e+20, "distance_to_the_next_conduction_band_of_its_spin_eV": 0.0, "hole_mass_mₑ": 11, "hole_masses_by_direction_mₑ": {"at 17° from the normal to the ab plane": 6.3, "at 17° from a": 13, "along b": 22}, "hole_density_of_states_mass_mₑ": 11, "effective_density_of_valence_states_at_300_K_per_cm3": 9.2e+20, "distance_to_the_next_valence_band_of_its_spin_eV": 0.0}, "structure": {"cell": {"a": 5.115, "b": 5.579, "c": 10.339, "beta": 118.26}, "sites": [["Al", "2e", 0, 0.166, 0.25], ["W", "4g", 0.2576, 0.3404, 0.0026], ["Mo", "2f", 0.5, 0.8625, 0.25], ["O", "4g", 0.1916, 0.3867, 0.6066], ["O", "4g", 0.1984, 0.1351, 0.1392], ["O", "4g", 0.2546, 0.1167, 0.8688], ["O", "4g", 0.3023, 0.3773, 0.3807]], "relaxed_in": "r²SCAN+U (U = 3 eV on W and 2.7 eV on Mo)", "starting_structure": "a calculated one from the Alexandria database"}, "ground_state": {"method": "r²SCAN+U", "program": "dft", "energy_above_hull_meV_per_atom": 66, "magnetic_order": "antiferromagnetic"}, "notes_on_the_results": {"notes": ["The magnetic cell is twice as large as the crystal's primitive cell. That folds the bands, so the next band can be the same one, brought from another wavevector.", "The remaining notes are on the crystal's structure and ground state.", "A U works against bonds between atoms of Mo or W, and favours moments in their place. In this crystal, atoms of Mo or W have moments, and their polyhedra share edges or faces. Not all such neighbours really bond. But if these do, their moments, their couplings and the gap may be false, and a form with shorter bonds may be more stable. An oxide may also seem much more stable than it is: of 36 with such moments, the U lowered the energy above the hull in 28, and by over 100 meV per atom in 11."], "on_the_method": {"known_error": "We have no test on magnets or on bands as narrow as its electrons' and holes', whose masses depend strongly on the functional and the U, and whose real carriers often hop as small polarons."}}, "run_times": {"this_property": ["r²SCAN+U single point with band energies, 6 runs (48 atoms, 84 k-points, spin-polarised): from 29 s (bands at 1 k-point) to 4.5 min (bands at 320 k-points) on 16 vCPUs (AMD EPYC), summing to 15 min.", "BoltzTraP2, band interpolation and Boltzmann transport (48 atoms, 26 bands, 448 irreducible k-points): 8 s on 4 vCPUs (AMD EPYC).", "Together these used 4.1 vCPU-hours."]}}